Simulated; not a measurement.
{"what": "Modifying a surface, as before an etch: added F, on bare Si(111), with adatoms and rest atoms (2×2)", "coverage": "18 F atoms in the cell, which is 11.7 per nm², or 3/2 for each (1×1) cell of the unreconstructed face", "series": "The coverage changes, through 2, 4, 6, 8, 12, 16, 18, 24 and 30 in the cell.", "method": "Plane-wave PAW DFT in our DFT code, with a smooth cutoff centred on 570 eV, a Γ-centred 3×3 mesh, a dipole correction, and Gaussian smearing of 0.02 eV, extrapolated to zero. Slabs and gases were relaxed in r²SCAN+rVV10. RPBE, rev-vdW-DF2 and HSE06 are single points on the r²SCAN+rVV10 structures and lattice, and of those only rev-vdW-DF2 has dispersion. The cell keeps the untreated lattice, so a modified layer can be strained. Energies have no zero-point, thermal or spin–orbit terms, and none is a barrier. Each slab's energy had a search for lower electronic states, spin-polarised ones included (a lighter one in HSE06). Each gas is the lowest of a few shapes, in each functional's own lowest spin, which needn't be the measured ground state.", "starting_surface": "H₁₂Si₇₅, over 153.5 Å². The slab was cut from the bulk crystal, with 3 bilayers, adatoms on T4 sites and an H-capped back. The lowest bilayer and its H are held. The (2×2) pattern is a model of the real face's larger 7×7 reconstruction.", "search": "Basin hopping with short anneals, on the learned potentials PET-MAD-XS and PET-MAD-S (1.6), which have no spin, tried 17,493 structures, with the added atoms on the surface, in its bonds and beneath it. From the lowest, 400 more were tried on another learned potential. The lowest structures with other added elements were also tried here, first on a learned potential. The surface's own atoms could move, but none was added or lost. A structure didn't count if a molecule had come off, if two like added atoms had bonded, if one lay among the held atoms, or if it stood over 6 Å above the starting top. DFT calculated 20 of them and relaxed 9, with PET-MAD-S choosing the optimiser's steps. The lowest in this cell needn't be the real surface's form, nor one that it can reach.", "known_errors": "This kind's check against measurements passed for structures, and missed for energies and levels. In r²SCAN+rVV10, 25 bond lengths of adatoms on metals, Si and Ge were off by a mean 1.3% (0.03 Å), and the commonest site was right in all 30 layers, though for I on Ni(100) the lowest structure was a rebuilt one, and not the measured overlayer. It overbound H, O, Cl and I on metals by a mean 12% of the bond to the free atom (0.41 eV in 14 cases, against a mark of 8%), and by 28% in the four with a halogen. On those 14, rev-vdW-DF2 erred by 12% and RPBE by 5%. They take the lowest calculated coverage, which can be below the measured one. In r²SCAN+rVV10, eight changes of a work function, ionisation energy or electron affinity were off by a mean 38% (0.51 eV, against a mark of 25%), and 11 of 12 measured signs were right. The largest error was 87% (2.6 eV), for O on diamond, where the search found a rebuilt layer that the real surface needn't have. No binding energy was checked on a semiconductor. Against nine measured enthalpies of reactions among main-group gases, the bare electronic energies were off by a mean 2% (0.16 eV) in r²SCAN+rVV10, 8% in RPBE, 5% in rev-vdW-DF2 and 2% in HSE06. Against four of tungsten's fluorides, which also lack spin–orbit coupling, r²SCAN+rVV10 overbound by a mean 7% (0.9 eV). Removal energies haven't been checked against measurements, and aren't etch rates. They can jump by several eV between coverages, with how well the hole heals. Of about 1,600 whose remaining atoms another calculation also reached, a fifth were over 10% lower with the rest in its lowest known form. RPBE's removal energies can be far below the others'. In one test each on Si, TiN and HfO₂, relaxing the slabs in RPBE at its own volume raised them by 1, 5 and 19% (up to 0.65 eV), which closed under a fifth of that difference. A second search, twice as hard and from another seed, ended over 0.05 eV a cell above or below the first in 3 of 78 plain overlayers, and in 33 of 76 rebuilt layers. Those 33 differed by a median 3% of the mean reaction energy (0.04 eV), and four by over 10%. On the same structures and one k-point, VASP differed from our DFT code by a mean 0.7% in both 173 reaction energies (0.01 eV) and 100 removal energies (0.03 eV). Lower structures can still have been missed. A rebuilt layer's shift of levels depends on the structure that its search ended in, which all the methods share. In 76 such layers a second search moved it by a mean 22% (0.24 eV) in r²SCAN+rVV10, and by up to 2 eV, with a change of sign. It moved 78 plain overlayers' shifts by a mean 4%, and seven of those by 0.05 to 0.5 eV.", "lowest_structure_in_r²SCAN+rVV10": "Back bonds broken in the cell: 9. Added atoms that lie beneath a neighbour: 0. Atoms other than H, N, O, S and halogens that lie over 1.2 Å from the starting places that they best match: 3 Si (up to 2.5 Å).", "reaction_energies_eV (negative is downhill)": [{"reaction": "1/2 F₂(g) → F(surface)", "mean_from_the_starting_surface": {"r²SCAN+rVV10": -4.69, "RPBE": -4.2, "rev-vdW-DF2": -4.43, "HSE06": -4.59}, "methods_on_its_sign": "they agree", "mean_from_16_to_18_in_the_cell": {"r²SCAN+rVV10": -4.59, "RPBE": -4.11, "rev-vdW-DF2": -4.32, "HSE06": -4.45}}, {"reaction": "F(g) → F(surface)", "mean_from_the_starting_surface": {"r²SCAN+rVV10": -5.55, "RPBE": -5.18, "rev-vdW-DF2": -5.61, "HSE06": -5.36}, "methods_on_its_sign": "they agree"}, {"reaction": "HF(g) → F(surface) + 1/2 H₂(g)", "mean_from_the_starting_surface": {"r²SCAN+rVV10": -1.88, "RPBE": -1.5, "rev-vdW-DF2": -1.72, "HSE06": -1.68}, "methods_on_its_sign": "they agree"}], "taking_off_an_atom": {"about": "The energy to take one atom of the surface into the gas, alone or with ligands from within 5 Å. PET-MAD-S ranked up to 12 unlike atoms that have enough within that reach, mostly with only their own and the nearest others, and DFT relaxed what the easiest of those left behind. That had no further search, so each value is an upper bound on its reaction's energy in this cell. A lone atom was taken from a modified site. Bonds and moves are net changes, since a like atom can drop into the hole. Only these products were tried.", "from_this_surface": [{"leaves_as": "SiF₃(g)", "its_unpaired_electrons_in_r²SCAN+rVV10": 1, "energy_eV": {"r²SCAN+rVV10": 3.14, "RPBE": 2.52, "rev-vdW-DF2": 3.07, "HSE06": 2.88}, "methods_on_the_sign": "they agree", "bonds_cut": {"Si–Si": 1}, "its_ligands": "It had 3 of its 3 ligands already.", "atoms_tried": 5, "largest_move_of_the_rest_Å": 0.07}, {"leaves_as": "SiF₂(g)", "its_unpaired_electrons_in_r²SCAN+rVV10": 0, "energy_eV": {"r²SCAN+rVV10": 2.34, "RPBE": 1.49, "rev-vdW-DF2": 1.9, "HSE06": 1.93}, "methods_on_the_sign": "they agree", "bonds_cut": {"Si–F": 1, "Si–Si": 1}, "net_bonds_gained_by_the_rest": {"Si–F": 1}, "its_ligands": "It had 2 of its 2 ligands already.", "atoms_tried": 5, "largest_move_of_the_rest_Å": 1.97}, {"leaves_as": "SiF₄(g)", "its_unpaired_electrons_in_r²SCAN+rVV10": 0, "energy_eV": {"r²SCAN+rVV10": 1.86, "RPBE": 1.34, "rev-vdW-DF2": 1.91, "HSE06": 1.57}, "methods_on_the_sign": "they agree", "bonds_cut": {"Si–Si": 1, "Si–F": 1}, "its_ligands": "It had 3 of its 4 ligands, and took 1 from other atoms.", "atoms_tried": 5, "largest_move_of_the_rest_Å": 0.68, "with_the_rest_in_its_lowest_known_form": {"about": "Another calculation reached a lower structure of the remaining atoms, by taking SiF₂ off the surface with added F (16 in the cell). Getting there from this one may take several hops, which weren't calculated.", "energy_eV": {"r²SCAN+rVV10": 1.26, "RPBE": 0.54, "rev-vdW-DF2": 1.08, "HSE06": 0.8}}}], "from_the_starting_surface": [{"leaves_as": "Si(g)", "its_unpaired_electrons_in_r²SCAN+rVV10": 2, "energy_eV": {"r²SCAN+rVV10": 5.23, "RPBE": 4.85, "rev-vdW-DF2": 5.2, "HSE06": 5.11}, "methods_on_the_sign": "they agree", "bonds_cut": {"Si–Si": 4}, "atoms_tried": 5, "largest_move_of_the_rest_Å": 0.53}]}, "the_modified_layer": {"about": "All in r²SCAN+rVV10, as means over each group. For the surface's own atoms, two numbers are the values before and after the modification. Bonds are judged by distance. A back bond joins two of the starting surface's atoms, other than H and terminal groups, and counts as broken once it's 25% longer or another atom has gone into it. ICOHP (more negative for a stronger covalent bond, and not a bond energy) and the bond order ICOBI come from our DFT code's own, still provisional projection, and compare only between bonds of the same elements. Bader's charges are left out where their basins are in doubt. Löwdin's depend on the projection, and show only trends.", "added_atoms": [{"atoms": "18 F, bonded to 1 Si", "height_over_those_Å": 1.07, "Bader_charge_e": -0.86, "Löwdin_charge_e": -0.45, "F–Si": {"length_Å": 1.587, "ICOHP_eV": -8.5, "ICOBI": 0.68}}], "lowest_and_highest_added_atom_over_the_starting_top_Å": [0.4, 1.7], "mean_distance_to_the_nearest_like_added_atom_Å": {"F": 2.77}, "the_surface's_atoms": [{"atoms": "9 Si, bonded to 1 F of the added atoms", "rise_Å": -0.11, "Bader_charge_e": [0.03, 0.88], "change_of_Löwdin_charge_e": 0.73, "back_bonds_an_atom": {"before": 3.7, "kept": 3.0, "broken": 0.7}, "kept_back_bonds": {"to": "Si", "length_Å": [2.383, 2.347], "ICOHP_eV": [-5.18, -5.69], "ICOBI": [0.904, 0.895]}}, {"atoms": "3 Si, bonded to 3 F of the added atoms", "rise_Å": 1.15, "Bader_charge_e": [0.13, null], "change_of_Löwdin_charge_e": 1.6, "back_bonds_an_atom": {"before": 4.0, "kept": 1.0, "broken": 3.0}, "kept_back_bonds": {"to": "Si", "length_Å": [2.47, 2.334], "ICOHP_eV": [-4.28, -6.03], "ICOBI": [0.852, 0.852]}}], "broken_back_bonds_in_the_cell": 9}, "levels_eV": {"about": "The edges are the highest filled and lowest empty levels on the mesh, from the vacuum over the top face. The whole slab's are often states of its untreated back, so the upper half's take only levels with a third or more of their weight above about the starting slab's middle, and can jump by 1 eV or more as a level crosses that share. They are a thin slab's, which may be surface states, and aren't the bulk's ionisation energy or electron affinity.", "edges": {"r²SCAN+rVV10": {"before": {"whole_slab": [-5.07, -4.35], "upper_half": [-5.07, -4.35]}, "after": {"whole_slab": [-6.67, -5.47], "upper_half": [-6.67, -5.48]}}, "HSE06": {"before": {"whole_slab": [-5.21, -4.15], "upper_half": [-5.21, -4.15]}, "after": {"whole_slab": [-7.07, -5.44], "upper_half": [-7.07, -5.44]}}}, "rise_of_the_vacuum_level_over_the_held_atoms'_potential": {"r²SCAN+rVV10": 1.59, "RPBE": 1.55, "rev-vdW-DF2": 1.62, "HSE06": 1.82}}, "other_structures": {"others_that_r²SCAN+rVV10_relaxed_to_within_0.01_to_0.2_eV_a_cell": 2}, "structure": {"about": "Relaxed in r²SCAN+rVV10, in Cartesian Å, and without its 60 deepest atoms.", "cell": [[13.315, 0.0, 0.0], [-6.657, 11.531, 0.0], [0.0, 0.0, 29.0]], "added": ["F -0.36 0.66 13.43", "F 6.27 7.05 13.43", "F -0.38 10.89 13.43", "F -0.37 8.34 13.43", "F 6.29 4.50 13.43", "F -0.39 3.21 13.43", "F -2.58 9.61 13.43", "F 4.07 5.75 13.43", "F 10.73 1.91 13.43", "F 5.49 9.61 12.13", "F 5.49 1.92 12.13", "F 2.25 3.79 12.13", "F 8.90 7.63 12.13", "F -1.17 5.77 12.13", "F 2.25 11.48 12.13", "F 2.25 7.74 12.13", "F 8.91 3.90 12.13", "F 2.25 0.05 12.13"], "others": ["Si -1.11 9.61 12.88", "Si -1.11 1.92 12.88", "Si 5.55 5.77 12.88", "Si 5.55 5.77 10.55", "Si -1.11 1.92 10.55", "Si -1.11 9.61 10.55", "Si -4.43 7.68 10.53", "Si 2.22 3.83 10.53", "Si 5.54 1.92 10.53", "Si 5.54 9.61 10.53", "Si -1.12 5.77 10.53", "Si 2.22 11.52 10.53", "Si 2.23 7.70 10.53", "Si 8.88 3.85 10.53", "Si 2.23 0.01 10.53", "Si 1.11 5.77 9.80", "Si 7.77 1.92 9.80", "Si -5.55 9.61 9.80", "Si 4.44 7.68 9.76", "Si 4.44 3.85 9.76", "Si 7.76 5.77 9.76", "Si -2.22 11.53 9.76", "Si -2.22 3.84 9.76", "Si -2.22 7.69 9.76", "Si 11.10 0.01 9.76", "Si 1.11 9.61 9.76", "Si 1.11 1.92 9.76"]}, "run_times": ["r²SCAN+rVV10 relaxation of the starting surface in our DFT code, with other functionals' single points (87 atoms): 509 s on 16 vCPUs (AMD EPYC).", "r²SCAN+rVV10 relaxations of a gas in our DFT code, with other functionals' single points, 8 runs (1 to 5 atoms): 29 to 1,851 s each on 8 vCPUs (AMD EPYC).", "r²SCAN+rVV10 relaxations with the treatment undone, in our DFT code (87 atoms): 592 s on 16 vCPUs (AMD EPYC 9755).", "r²SCAN+rVV10 relaxations of the surfaces that products leave behind, in our DFT code, with other functionals' single points, 2 runs (86 to 100 atoms): 1,273 to 14,804 s each on 16 vCPUs (AMD EPYC).", "HSE06 single points in our DFT code, from r²SCAN+rVV10's states, 2 runs (87 to 105 atoms): 68 to 134 s each on one H100.", "basin hopping on the learned potentials PET-MAD-XS and PET-MAD-S (1.6), 2 runs (105 atoms): 2,369 to 2,956 s each on 16 vCPUs (AMD EPYC).", "random changes to structures, with no calculation, 2 runs: 7 to 10 s each on 4 vCPUs (Intel Xeon).", "relaxations with a learned potential, and not DFT, 4 runs (105 atoms): 1 to 15 s each on one shared H100.", "r²SCAN+rVV10 relaxations of a coverage's candidates in our DFT code, with other functionals' single points (105 atoms): 3,322 s on 16 vCPUs (AMD EPYC).", "a look for atoms to remove, on the learned potential PET-MAD-S (1.6): 55 s on 16 vCPUs (Intel Xeon)."]}